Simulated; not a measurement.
{"what": "Modifying a surface, as before an etch: added H, on bare cubic TaN(100)", "coverage": "6 H atoms in the cell, which is 7.8 per nm², or 3/4 for each (1×1) cell of the unreconstructed face", "series": "The coverage changes, through 1, 2, 4, 6, 8, 12 and 16 in the cell.", "method": "Plane-wave PAW DFT in our DFT code, with a smooth cutoff centred on 570 eV, a shifted 4×4 mesh, a dipole correction, and Gaussian smearing of 0.2 eV, extrapolated to zero. Slabs and gases were relaxed in r²SCAN+rVV10. RPBE and rev-vdW-DF2 are single points on the r²SCAN+rVV10 structures and lattice, and of those only rev-vdW-DF2 has dispersion. The cell keeps the untreated lattice, so a modified layer can be strained. Energies have no zero-point, thermal or spin–orbit terms, and none is a barrier. Each slab's energy had a search for lower electronic states, spin-polarised ones included. Each gas is the lowest of a few shapes, in each functional's own lowest spin, which needn't be the measured ground state.", "starting_surface": "Ta₃₂N₃₂, over 77.0 Å². The slab was cut from the bulk crystal, with 4 atomic layers. The lowest 2 are held at the bulk's places.", "search": "Basin hopping with short anneals, on the learned potentials PET-MAD-XS and PET-MAD-S (1.6), which have no spin, tried 6,524 structures, with the added atoms on the surface, in its bonds and beneath it. From the lowest, 400 more were tried on another learned potential. The lowest structures at a neighbouring coverage (after a further search) and with other added elements were also tried here, first on a learned potential. The structure shown was missed by this coverage's own search, and found by a further search from a neighbouring coverage's lowest. The surface's own atoms could move, but none was added or lost. A structure didn't count if a molecule had come off (but for a hydride that hydrogen bonds hold), if two like added atoms had bonded, if one lay among the held atoms, or if it stood over 6 Å above the starting top. DFT calculated 22 of them and relaxed 10, with PET-MAD-S choosing the optimiser's steps. DFT ranked them without spin, apart from the few that had a search for lower states. The lowest in this cell needn't be the real surface's form, nor one that it can reach.", "known_errors": "This surface's values haven't been checked against measurements. On elemental metals, r²SCAN+rVV10 overbound 14 measured adatoms by a mean 12% of their bonds (0.41 eV), and RPBE erred by 5%. Against nine measured enthalpies of reactions among main-group gases, the bare electronic energies were off by a mean 2% (0.16 eV) in r²SCAN+rVV10, 8% in RPBE, 5% in rev-vdW-DF2 and 2% in HSE06. Against four of tungsten's fluorides, which also lack spin–orbit coupling, r²SCAN+rVV10 overbound by a mean 7% (0.9 eV). Removal energies haven't been checked against measurements, and aren't etch rates. They can jump by several eV between coverages, with how well the hole heals. Of about 1,600 whose remaining atoms another calculation also reached, a fifth were over 10% lower with the rest in its lowest known form. RPBE's removal energies can be far below the others'. In one test each on Si, TiN and HfO₂, relaxing the slabs in RPBE at its own volume raised them by 1, 5 and 19% (up to 0.65 eV), which closed under a fifth of that difference. A second search, twice as hard and from another seed, ended over 0.05 eV a cell above or below the first in 3 of 78 plain overlayers, and in 33 of 76 rebuilt layers. Those 33 differed by a median 3% of the mean reaction energy (0.04 eV), and four by over 10%. On the same structures and one k-point, VASP differed from our DFT code by a mean 0.7% in both 173 reaction energies (0.01 eV) and 100 removal energies (0.03 eV). Lower structures can still have been missed. A rebuilt layer's shift of levels depends on the structure that its search ended in, which all the methods share. In 76 such layers a second search moved it by a mean 22% (0.24 eV) in r²SCAN+rVV10, and by up to 2 eV, with a change of sign. It moved 78 plain overlayers' shifts by a mean 4%, and seven of those by 0.05 to 0.5 eV. We relaxed four structures on this face again in r²SCAN+rVV10, on a slab with two more free layers. That lowered their mean reaction energies by 1 to 6% (0.06 to 0.30 eV), and moved their changes of the work function by at most 8%. The thicker slab needn't be converged either.", "doubts": ["Some of these results are doubtful; see the notes after them."], "lowest_structure_in_r²SCAN+rVV10": "Back bonds broken in the cell: 8. Added atoms that lie beneath a neighbour, other than H on N, O or a halogen: 0. Atoms other than H, N, O, S and halogens that lie over 1.2 Å from the starting places that they best match: 1 Ta (up to 3.8 Å; 1 lifted by over 1.5 Å, and at most 3.8).", "reaction_energies_eV (negative is downhill)": [{"reaction": "1/2 H₂(g) → H(surface)", "mean_from_the_starting_surface": {"r²SCAN+rVV10": -0.36, "RPBE": -0.29, "rev-vdW-DF2": -0.24}, "methods_on_its_sign": "they agree", "mean_from_4_to_6_in_the_cell": {"r²SCAN+rVV10": -0.28, "RPBE": -0.47, "rev-vdW-DF2": -0.16}}, {"reaction": "H(g) → H(surface)", "mean_from_the_starting_surface": {"r²SCAN+rVV10": -2.7, "RPBE": -2.58, "rev-vdW-DF2": -2.67}, "methods_on_its_sign": "they agree"}], "taking_off_an_atom": {"about": "The energy to take one atom of the surface into the gas, alone or with ligands from within 5 Å. PET-MAD-S ranked up to 12 unlike atoms that have enough within that reach, mostly with only their own and the nearest others, and DFT relaxed what the easiest of those left behind. That had no further search, so each value is an upper bound on its reaction's energy in this cell. A lone atom was taken from a modified site. Bonds and moves are net changes, since a like atom can drop into the hole. Only these products were tried.", "from_this_surface": [{"leaves_as": "TaH(g)", "its_unpaired_electrons_in_r²SCAN+rVV10": 4, "energy_eV": {"r²SCAN+rVV10": 8.71, "RPBE": 7.41, "rev-vdW-DF2": 8.88}, "methods_on_the_sign": "they agree", "bonds_cut": {"Ta–N": 5}, "its_ligands": "It had 1 of its 1 ligand already.", "atoms_tried": 9, "largest_move_of_the_rest_Å": 0.29, "doubts": ["Some of these results are doubtful; see the notes after them."], "notes_on_the_results": {"doubts": ["It's magnetic in r²SCAN+rVV10 (0.9 μB over all atoms) but hardly or not at all in RPBE, so that may be r²SCAN's known excess of magnetism."]}}, {"leaves_as": "NH₃(g)", "its_unpaired_electrons_in_r²SCAN+rVV10": 0, "energy_eV": {"r²SCAN+rVV10": 3.16, "RPBE": 2.1, "rev-vdW-DF2": 2.9}, "methods_on_the_sign": "they agree", "bonds_cut": {"Ta–N": 5, "Ta–H": 2, "N–H": 2}, "net_bonds_gained_by_the_rest": {"Ta–N": 1}, "its_ligands": "It had none of its 3 ligands, and took 3 from other atoms.", "atoms_tried": 8, "largest_move_of_the_rest_Å": 1.71, "doubts": ["Some of these results are doubtful; see the notes after them."], "with_the_rest_in_its_lowest_known_form": {"about": "Another calculation reached a lower structure of the remaining atoms, by taking NH₃ off the surface with added H (6 in the cell), in another structure of that surface. Getting there from this one may take several hops, which weren't calculated.", "energy_eV": {"r²SCAN+rVV10": 2.48, "RPBE": 2.16, "rev-vdW-DF2": 2.15}, "doubts": ["Some of these results are doubtful; see the notes after them."], "notes_on_the_results": {"doubts": ["It's magnetic in r²SCAN+rVV10 (1.2 μB over all atoms) but hardly or not at all in RPBE, so that may be r²SCAN's known excess of magnetism."]}}, "notes_on_the_results": {"doubts": ["It's magnetic in r²SCAN+rVV10 (1.1 μB over all atoms) but hardly or not at all in RPBE, so that may be r²SCAN's known excess of magnetism."]}}], "from_the_starting_surface": [{"leaves_as": "Ta(g)", "its_unpaired_electrons_in_r²SCAN+rVV10": 3, "energy_eV": {"r²SCAN+rVV10": 9.05, "RPBE": 7.91, "rev-vdW-DF2": 9.18}, "methods_on_the_sign": "they agree", "bonds_cut": {"Ta–N": 5}, "atoms_tried": 1, "largest_move_of_the_rest_Å": 0.29}]}, "the_modified_layer": {"about": "All in r²SCAN+rVV10, as means over each group. For the surface's own atoms, two numbers are the values before and after the modification. Bonds are judged by distance. A back bond joins two of the starting surface's atoms, other than H and terminal groups, and counts as broken once it's 25% longer or another atom has gone into it. ICOHP (more negative for a stronger covalent bond, and not a bond energy) and the bond order ICOBI come from our DFT code's own, still provisional projection, and compare only between bonds of the same elements. Bader's charges are left out where their basins are in doubt. Löwdin's depend on the projection, and show only trends.", "added_atoms": [{"atoms": "3 H, bonded to 2 Ta", "height_over_those_Å": 1.06, "Bader_charge_e": -0.55, "Löwdin_charge_e": -0.25, "H–Ta": {"length_Å": 1.93, "ICOHP_eV": -2.51, "ICOBI": 0.37}}, {"atoms": "2 H, bonded to 1 N", "height_over_those_Å": 0.42, "Bader_charge_e": 0.39, "Löwdin_charge_e": 0.32, "H–N": {"length_Å": 1.017, "ICOHP_eV": -8.9, "ICOBI": 0.85}}, {"atoms": "1 H, bonded to 1 Ta", "height_over_those_Å": 1.8, "Bader_charge_e": -0.5, "Löwdin_charge_e": -0.28, "H–Ta": {"length_Å": 1.803, "ICOHP_eV": -3.95, "ICOBI": 0.71}}], "lowest_and_highest_added_atom_over_the_starting_top_Å": [1.63, 2.42], "mean_distance_to_the_nearest_like_added_atom_Å": {"H": 2.3}, "the_surface's_atoms": [{"atoms": "1 lifted N, bonded to 2 H of the added atoms", "rise_Å": 1.96, "Bader_charge_e": [-1.78, -1.35], "change_of_Löwdin_charge_e": 0.0, "back_bonds_an_atom": {"before": 5.0, "kept": 2.0, "broken": 3.0}, "kept_back_bonds": {"to": "Ta", "length_Å": [2.277, 2.171], "ICOHP_eV": [-3.3, -4.18], "ICOBI": [0.457, 0.534]}}, {"atoms": "4 Ta, bonded to 1 H of the added atoms", "rise_Å": 0.1, "Bader_charge_e": [1.9, 1.79], "change_of_Löwdin_charge_e": -0.12, "back_bonds_an_atom": {"before": 5.0, "kept": 4.2, "broken": 0.8, "new": {"Ta": 0.8}}, "kept_back_bonds": {"to": "N", "length_Å": [2.184, 2.212], "ICOHP_eV": [-4.11, -3.74], "ICOBI": [0.574, 0.506]}}, {"atoms": "1 lifted Ta, bonded to 3 H of the added atoms", "rise_Å": 3.76, "Bader_charge_e": [1.66, 0.95], "change_of_Löwdin_charge_e": -0.12, "back_bonds_an_atom": {"before": 6.0, "kept": 1.0, "broken": 5.0, "new": {"Ta": 3.0}}, "kept_back_bonds": {"to": "N", "length_Å": [2.325, 2.145], "ICOHP_eV": [-2.75, -4.34], "ICOBI": [0.391, 0.541]}}], "broken_back_bonds_in_the_cell": 8, "the_cell's_net_and_summed_absolute_moments_μB": {"after": [0.14, 0.6], "note": "0.6 of that last sum lies on the held atoms at the slab's back, and not in the modified layer."}}, "levels_eV": {"work_function_before_and_after": {"r²SCAN+rVV10": [3.12, 3.51], "RPBE": [2.94, 3.36], "rev-vdW-DF2": [3.52, 3.78]}, "its_change": {"r²SCAN+rVV10": 0.38, "RPBE": 0.42, "rev-vdW-DF2": 0.26}}, "other_structures": {"others_that_r²SCAN+rVV10_relaxed_to_within_0.01_to_0.2_eV_a_cell": 1, "some_with_other_sites_or_bonds (which needn't be the next lowest)": [{"r²SCAN+rVV10_energy_above_this_one_eV_a_cell": 0.37, "added_atoms": "3 H bonded to 1 Ta; 2 H bonded to 1 N; 1 H bonded to 2 Ta. Broken bonds of the surface's own: 3."}, {"r²SCAN+rVV10_energy_above_this_one_eV_a_cell": 0.51, "added_atoms": "6 H bonded to 1 Ta. Broken bonds of the surface's own: 0."}]}, "structure": {"about": "Relaxed in r²SCAN+rVV10, in Cartesian Å, and without its 32 deepest atoms.", "cell": [[8.774, 0.0, 0.0], [0.0, 8.774, 0.0], [0.0, 0.0, 26.0]], "added": ["H 1.96 1.37 11.20", "H 1.87 3.01 11.11", "H 4.41 0.29 10.45", "H 4.44 4.13 10.43", "H 6.32 2.20 10.42", "H 0.03 4.42 10.42"], "others": ["N 2.34 2.19 10.74", "Ta 4.42 2.21 10.22", "N 8.73 6.61 8.86", "N 4.39 6.59 8.71", "N 6.67 8.70 8.71", "N 2.19 4.43 8.70", "N 2.18 8.73 8.66", "N 8.76 2.19 8.65", "Ta 0.07 4.50 8.62", "N 6.64 4.44 8.55", "Ta 2.16 2.17 8.55", "Ta 4.43 0.02 8.53", "Ta 4.36 4.38 8.53", "Ta 6.61 2.16 8.49", "Ta 0.01 8.68 8.43", "Ta 2.11 6.59 8.43", "Ta 6.58 6.58 8.42", "Ta 0.09 6.51 6.55", "Ta 6.40 0.19 6.52", "Ta 2.27 4.21 6.51", "Ta 2.21 0.18 6.46", "Ta 4.52 6.49 6.46", "Ta 0.13 2.20 6.44", "Ta 6.42 4.45 6.42", "N 8.71 8.75 6.39", "N 2.29 6.59 6.38", "N 6.72 6.72 6.37", "N 4.33 4.27 6.36", "N 2.40 2.20 6.35", "N 4.34 8.73 6.35", "N 8.72 4.37 6.34", "N 6.65 2.28 6.34"]}, "notes_on_the_results": {"doubts": ["It's magnetic in r²SCAN+rVV10 (0.6 μB over all atoms) but hardly or not at all in RPBE, so that may be r²SCAN's known excess of magnetism."]}, "run_times": ["r²SCAN+rVV10 relaxation of the starting surface in our DFT code, with other functionals' single points (64 atoms): 1,971 s on 16 vCPUs (AMD EPYC).", "r²SCAN+rVV10 relaxations of a gas in our DFT code, with other functionals' single points, 5 runs (1 to 4 atoms): 29 to 2,436 s each on 8 vCPUs (AMD EPYC).", "relaxations with the treatment undone, on the learned potential PET-MAD-S (1.6): 17 s on 32 vCPUs (Intel Xeon 6975P-C).", "r²SCAN+rVV10 relaxations of the surfaces that products leave behind, in our DFT code, with other functionals' single points, 2 runs (63 to 66 atoms): 1,240 to 9,841 s each on 32 vCPUs (AMD EPYC, Intel Xeon 6975P-C).", "basin hopping on the learned potentials PET-MAD-XS and PET-MAD-S (1.6), 3 runs (70 atoms): 1,007 to 1,180 s each on 16 vCPUs (AMD EPYC, Intel Xeon).", "random changes to structures, with no calculation, 2 runs: 5 to 7 s each on 4 vCPUs (AMD EPYC).", "relaxations with a learned potential, and not DFT, 4 runs (70 atoms): 1 to 26 s each on one shared H100.", "r²SCAN+rVV10 relaxations of a coverage's candidates in our DFT code, with other functionals' single points, 2 runs (70 atoms): 3,950 to 19,407 s each on 32 vCPUs (Intel Xeon, Intel Xeon 6975P-C).", "a look for atoms to remove, on the learned potential PET-MAD-S (1.6): 59 s on 32 vCPUs (AMD EPYC 9755)."]}